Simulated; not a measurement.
{"formula": "K4CeHo3O8", "space_group": "R-3m", "property": "band gap", "method": {"name": "HSE06, without phonons or spin–orbit coupling", "program": "our DFT code", "known_error": "We have no test on such magnets, and in our tests on 44 magnetic insulators of 3d metals HSE06 missed the measured gap by 0.7 eV on average."}, "notes": ["Whether the gap is direct is left open, since the calculated cell is nearly 4 copies of a smaller one, whose bands it folds together.", "Real 4f levels can lie within the gap, and absorb light below it.", "The remaining notes are on the crystal's structure and ground state.", "Ho is calculated as trivalent, with its 4f electrons held in the core, so their moment and levels are left out. Its PAW file is pslibrary's, regenerated with an added f projector that was set by agreement with VASP.", "r²SCAN+U can choose the wrong magnetic order, or give one to a crystal that really has none."], "caution": "The crystal's structure or ground state is in some doubt; see the notes after the results.", "values": {"band_gap_eV": 2.55, "gap_type": null, "least_direct_gap_eV": null, "sizes_of_the_largest_moments_within_atomic_spheres_μB": {"Ce": 0.92}}, "structure": {"cell": {"a": 6.975, "c": 18.583}, "sites": [["K", "3a", 0, 0, 0], ["K", "9e", 0.5, 0, 0], ["Ce", "3b", 0, 0, 0.5], ["Ho", "9d", 0.5, 0, 0.5], ["O", "6c", 0, 0, 0.2285], ["O", "18h", 0.1606, 0.8394, 0.1043]], "relaxed_in": "r²SCAN+U (U = 1 eV on Ce)", "starting_structure": "a calculated one from the Alexandria database"}, "ground_state": {"method": "r²SCAN+U", "program": "our DFT code", "energy_above_hull_meV_per_atom": 12, "band_gap_eV": 1.08, "magnetic_order_without_the_4f_moments_of_Ho": "ferromagnetic", "kind_of_order_is_decided_in_this_method": false}, "notes_on_the_results": {"notes": ["The remaining notes are on the crystal's structure and ground state.", "The magnetic order is undecided, since the lowest states are too close to rank with confidence.", "The gap depends on the order: in r²SCAN+U and on the same k-points, another state, with opposed spins and no net moment, has a gap that is 0.07 eV wider."]}, "run_times": {"this_property": ["Our DFT code, HSE06 single point with band energies (16 atoms, 3×3×3 k-mesh, bands at 3 k-points, spin-polarised): 80 s on 16 vCPUs (AMD EPYC)."]}}